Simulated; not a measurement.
{"property": "core-level binding energies and their shifts (XPS)", "surface": "amorphous Si₃N₄ with 4.3 F and 4.3 NH per nm²", "species": "BCl3 (boron trichloride), adsorbed whole. Its B is bonded to 1 N of the surface. It accepts 1 hydrogen bond.", "structure_from": "r²SCAN+rVV10 in our DFT code relaxed it, after a search with a learned potential. It's the lowest structure found in which the adsorbate stays whole, and its reactions, which may lead lower, weren't searched for. In that functional it lies at -1.03 eV from the clean slab and the free adsorbate.", "slab": "The slab was cut from a glass that learned NEP potentials quenched from the melt, and that r²SCAN+rVV10 relaxed to zero stress. Its lower part is held, and the cut bonds there are capped with H. The learned PET-MAD-S 1.6 annealed both the glass and the slab's top, and r²SCAN+rVV10 then chose among several forms. Here its cell has 31 Si, 41 N, 18 H, 5 F, B and 3 Cl in all, on 1.16 nm², which makes 0.86 of the added species per nm². This is one patch of 1.2 nm² of one glass, whose sites differ from each other and from other patches'. Its top has tetrahedra that share an edge, which may be unusually reactive. The clean face is metastable, as a rearranged form of a slab of 95 atoms lies about 1.7 eV lower in r²SCAN+rVV10.", "definition": "A binding energy is the energy that takes one electron out of that atom's core shell, with the other electrons relaxed and the nuclei held, as in the main line of an X-ray photoelectron spectrum (XPS). It counts from the clean face's vacuum level, with the substrate's own lines held where they are on the clean face, as spectra are aligned in practice. A measured spectrum counts from the sample's Fermi level, and so lies several eV lower, so it's the distances between the lines here, the substrate's included, that compare with one. A shift is this line less the other, so that a positive one is a higher binding energy. Its initial-state part is the change in the depth of the shell's Kohn–Sham level without a hole, and its final-state part is the rest, which is negative where the hole is better screened. Satellites, multiplets and vibrations are left out.", "method": "Plane-wave PAW DFT in VASP 6.6.1, in r²SCAN, HSE06 and PBEsol, all on that one structure, with a cutoff of 450 eV, real-space projectors, Gaussian smearing of 0.05 eV, the Γ point, and the Coulomb kernel cut off across the vacuum. The PAW files are Si_GW, N_GW, H, F, B and Cl_GW. Each energy is the difference of two self-consistent total energies, with and without the hole (ΔSCF). The hole is spherical and has no spin, and the rest of the core is frozen. The runs have no spin. The electron leaves the slab. Our own classical correction turns the thin slab, with a hole in every cell, into a thick solid with one hole. It treats the hole as a charge in a layered dielectric (after Komsa and Pasquarello, Phys. Rev. Lett. 110, 095505, 2013), whose permittivity is the slab's own answer to a field in r²SCAN. With a hole the bands' fillings are held, with few or no empty bands, so VASP's warnings of too few bands and of their order are expected. The energy is minimised until a step gains under 3 meV, or for at most 16 steps (twice, if those still gain over 30), in PBEsol from the ground state's orbitals, and then in each other functional from the last one's. That aims at the state which grows out of the ground state, though where the hole pulls an empty level down, electrons can drift into it. Charges are Bader's, from critic2, and count the hole's own. They're only a rough guide to a shift, since a hole makes its atom's basin swell, and the border between two atoms of one element moves easily. So a species' gain of Bader electrons overstates what the hole draws from the slab, most of all where its atom is bonded to the surface. A bond here is a distance within about 0.4 Å of the sum of two covalent radii.", "scale": "The calculation gives only differences, so each functional is made to match one measured line of each element, which no shift depends on: B 1s at 199.98 eV in BCl3 gas (as given by Beach, 1985); Cl 2p3/2 at 207.39 eV in HCl gas (as given by Beach, 1985); N 1s at 405.52 eV in NH3 gas (as given by Jana and Herbert, 2023); Si 2p3/2 at 107.1 eV in SiH4 gas (our estimate from the 107.3 eV that Ozaki et al., 2016 give for Si 2p, which we take for the doublet's centre).", "known_errors": "Our lab check was on OH, water and small molecules on oxides, half of them on TiO₂. r²SCAN missed 14 measured shifts between two lines of one element in one sample by 0.30 eV on average, or 11% of their mean size (HSE06 by 0.31 eV and PBEsol by 0.29 eV), and by 1.1 at most, and had the right sign in 14 of the 14 of 0.2 eV or more. It missed 4 distances between lines of unlike elements by 0.34 eV on average, or 0.16% (HSE06 by 0.26 eV and PBEsol by 0.53 eV), and by 0.5 at most. That met our own marks. It had no case like this one, with such a species on this sort of substrate, so these values' errors may be larger. On the molecules by which we chose the PAW files, r²SCAN's shifts differed on average from those of all-electron PySCF, whose whole core relaxes, by 0.10 eV for B (3%; 5 molecules; 0.12 eV in the final-state part alone), 0.09 eV for Cl (3%; 7 molecules; 0.03 eV in the final-state part alone), 0.04 eV for N (1%; 8 molecules; 0.02 eV in the final-state part alone) and 0.18 eV for Si (7%; 6 molecules; 0.11 eV in the final-state part alone). In tests on a few insulators and semiconductors, a line moved by 0.03 eV on average and 0.16 at most with the holes twice as far apart, at the same coverage (21 holes, in PBEsol); by 0.03 eV on average and 0.10 at most with a thicker slab (9 holes, in PBEsol); by 0.01 eV on average and 0.08 at most with a finer k-mesh (15 holes, in PBEsol); by 0.03 eV on average and 0.13 at most with a cutoff of 600 eV and exact projectors (9 holes, in r²SCAN). Between our thin slabs of one compound, the distance of the substrate's own lines from each other varies by up to about 0.4 eV (0.7 in SrTiO₃). No shift of a surface species from a free molecule was checked against measurements, and such a one also has the error of the face's vacuum level. The lines are for this coverage, and include the field of the species in the other cells. In three PBEsol tests outside metals, a quarter of the coverage moved a line by 0.14 to 0.37 eV, or 14 to 27% of the species' change to the vacuum level. A line also depends on its structure: bonds 0.02 Å shorter moved one molecule's Hf 4f by 0.22 eV.", "substrate": {"about": "Its own lines are of a hole on one atom near the clean slab's middle, which is only 5 Å under its outermost atoms, moved by their initial-state shifts to the mean of that element's atoms there.", "binding_energy_eV": {"Si 2p3/2": {"r²SCAN": 107.01, "HSE06": 107.09, "PBEsol": 106.86}, "N 1s": {"r²SCAN": 402.81, "HSE06": 402.91, "PBEsol": 402.93}}, "standard_deviation_of_those_atoms'_levels_in_r²SCAN_eV": {"Si": 0.25, "N": 0.38}, "electronic_permittivity_in_the_slab's_middle_in_r²SCAN": 4.0, "change_of_the_vacuum_level_from_the_clean_face's_in_r²SCAN_eV": 1.4}, "lines": [{"line": "B 1s", "atom": "B1", "which_is": "B in BCl3, bonded to 3 Cl, and to N of the surface", "atoms_like_it_with_itself": 1, "bond_lengths_ang": {"Cl": [1.82, 1.85, 1.86], "surface N": [1.58]}, "height_over_the_clean_face's_outermost_heavy_atom_ang": 0.6, "binding_energy_eV": {"r²SCAN": 197.17, "HSE06": 197.08, "PBEsol": 197.21}, "shifts": [{"from": "free BCl3's B bonded to 3 Cl", "eV": {"r²SCAN": -2.81, "HSE06": -2.9, "PBEsol": -2.77}, "initial-state_part_in_r²SCAN_eV": -1.45, "final-state_part_in_r²SCAN_eV": -1.36}], "in_r²SCAN": {"bader_charge_without_and_with_the_hole_e": [2.09, 0.75], "species'_gain_of_bader_electrons_with_the_hole": 0.54, "correction_for_the_hole's_images_already_included_eV": 2.66}}, {"line": "Cl 2p3/2", "atom": "Cl2", "which_is": "Cl in BCl3, bonded to B", "atoms_like_it_with_itself": 3, "bond_lengths_ang": {"B": [1.86]}, "height_over_the_clean_face's_outermost_heavy_atom_ang": 1.0, "binding_energy_eV": {"r²SCAN": 203.62, "HSE06": 203.61, "PBEsol": 203.64}, "shifts": [{"from": "free BCl3's Cl bonded to B", "eV": {"r²SCAN": -3.25, "HSE06": -3.28, "PBEsol": -3.22}, "initial-state_part_in_r²SCAN_eV": -1.98, "final-state_part_in_r²SCAN_eV": -1.27}], "in_r²SCAN": {"bader_charge_without_and_with_the_hole_e": [-0.72, 0.04], "species'_gain_of_bader_electrons_with_the_hole": 0.12, "range_of_the_like_atoms'_initial-state_shifts_from_this_one_eV": [-0.15, 0.24], "correction_for_the_hole's_images_already_included_eV": 2.7}}, {"line": "N 1s", "atom": "N3", "which_is": "surface N bonded to H and 2 Si, and to B of the species", "atoms_like_it_with_itself": 1, "bond_lengths_ang": {"H": [1.02], "Si": [1.83, 1.84], "species B": [1.58]}, "height_over_the_clean_face's_outermost_heavy_atom_ang": -0.8, "binding_energy_eV": {"r²SCAN": 404.22, "HSE06": 404.31, "PBEsol": 404.25}, "shifts": [{"from": "the substrate's own line", "eV": {"r²SCAN": 1.4, "HSE06": 1.4, "PBEsol": 1.32}, "initial-state_part_in_r²SCAN_eV": 1.15, "final-state_part_in_r²SCAN_eV": 0.25}], "in_r²SCAN": {"bader_charge_without_and_with_the_hole_e": [-2.01, -1.64], "correction_for_the_hole's_images_already_included_eV": 2.43}}], "agreement_of_the_functionals": {"shifts_whose_sign_they_agree_on": 3, "shifts_whose_sign_they_disagree_on": 0, "their_mean_span": "0.09 eV, or 4% of the shifts' mean size"}, "clean_face's_top_atoms'_binding_energies_in_r²SCAN_eV": ["N bonded to H and 2 Si, 1.8 Å deep: 403.38", "N bonded to 3 Si, 3.1 Å deep: 402.11", "N bonded to 3 Si, 2.1 Å deep: 403.18"], "structure": {"about": "In Å, with z along the outward normal. The atoms with lines are numbered, and the rest of the species and the slab's nearest atoms follow.", "cell_ang": [[10.728, 0.0, 0.0], [0.593, 10.854, 0.0], [0.0, 0.0, 21.0]], "atoms": ["B1 0.00 0.00 0.00", "Cl2 -1.28 -1.30 0.38", "N3 0.60 -0.43 -1.40", "Cl 1.36 0.03 1.21", "Cl -0.81 1.66 -0.18", "H 0.91 -1.39 -1.24", "Si 1.81 0.44 -2.46", "Si -0.47 -0.40 -2.91", "H -2.82 1.99 -1.51", "N 0.57 0.78 -3.59", "N 0.03 -1.88 -3.60", "N 2.67 -0.94 -3.18", "F 1.10 3.88 -0.66", "N 2.55 1.92 -1.98", "N -2.12 -0.09 -2.94", "N -3.16 2.26 -2.43", "H -2.34 -3.45 -1.92", "Si 1.62 -1.87 -4.22", "F -4.10 -1.38 -1.49", "N -0.01 3.31 -3.06", "Si 1.51 3.36 -2.08", "F 1.07 -3.95 -1.56"]}, "run_times": ["the ground state of a slab in VASP, in PBEsol and then r²SCAN and then HSE06, with its answer to a field (99 atoms): 575 s on 16 vCPUs (Intel Xeon).", "a core hole of a slab in VASP, in PBEsol and then r²SCAN and then HSE06, 3 runs (99 atoms): 271 to 402 s each on 16 vCPUs (AMD EPYC, Intel Xeon)."]}